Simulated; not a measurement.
{"material": "amorphous Zn₀.₇Sc₀.₃O₁.₁₅ on 4H-SiC", "family": "amorphous insulators on GaN and silicon carbide", "design": {"channel": "4H-SiC", "host": "Zn", "guest": "Sc", "share": 0.3, "nitrogen": 0}, "what": "one periodic stack of amorphous Zn₀.₇Sc₀.₃O₁.₁₅ and 4H-SiC(0001), with two interfaces", "formula": "Sc16Zn38C120H24O74Si120", "method": "Quenched from the melt with the learned potential PET-MAD, and partly relaxed in r²SCAN with the channel's inner planes held. The barriers use this stack's line-up, HSE06 edges for the channel, and dielectric-dependent PBE0 edges for the vibrating glass. The channel is two mirrored halves, whose backs are capped with hydrogen and face each other across a gap.", "check_against_measurements": {"summary": "Barriers for holes were compared with 18 photoemission values from three groups, mostly of simple oxides on GaN. A change of insulator within one group's values was 0.63 eV off, against 1.03 eV for predicting no change, but among the metal oxides alone it was hardly better than predicting no change. Barriers for electrons failed the same check (1.6 eV off, no better than no change), and oxynitrides, the interface's own dipole and the other properties are unchecked.", "properties": {"barrier for holes": {"bar": "missed, with an error in a change of 0.63 eV, where 0.5 was allowed and predicting no change gives 1.03", "least_change_taken_as_resolved": "0.65 eV"}}, "failed": {"barrier for electrons": "an error in a change of 1.63 eV, against a bar of 0.50 and 1.60 for predicting no change"}}, "known_limit": "Against 12 measured cases on GaN and SiC, ten of this method's conduction edges were within about 0.8 eV, as often high as low. MgO's was about 3 eV too low, and that of an oxide of Al and Ti 1.5 eV too high. So a change in the barrier for electrons between insulators was no better than predicting none.", "caveats": ["By our own rule, a cell is partly crystallised if its cations' strongest Bragg peak is over half a perfect crystal's. Glassy ones have 0.15 to 0.4 of it, and some lie between.", "The hybrid's gaps of these glasses can miss those of real films by about 2 eV either way. Silica's is 9.9 eV against a measured 8.9 (Afanas'ev and Stesmans, 2000), and MgO's barriers on GaN are 2.3 eV for holes and 0.1 for electrons, against a measured 1.2 and 2.8 (Supardan and colleagues, 2019)."], "quench_ps": 13.8, "partly_crystallised": false, "strongest_bragg_peak_of_the_cations": 0.224, "barriers_ev": {"electrons": -0.935, "holes": 1.795}, "r2scan_gap_at_one_k_point_ev": 1.604, "largest_force_left_ev_angstrom": 0.384, "structure_from_learned_potential": {"lattice_angstrom": [[9.228, 5.328, 0.0], [-9.228, 5.328, 0.0], [0.0, 0.0, 46.076]], "sites_fractional": [["Si", 0.0044, 0.5007, 0.5949], ["Si", 0.1691, 0.8331, 0.5956], ["Si", 0.0027, 0.9997, 0.5946], ["Si", 0.1695, 0.3331, 0.5955], ["Si", 0.3359, 0.6687, 0.5959], ["Si", 0.3368, 0.1684, 0.5961], ["Si", 0.5029, 0.5013, 0.5951], ["Si", 0.6691, 0.8334, 0.5948], ["Si", 0.5029, 0.0002, 0.5956], ["Si", 0.6693, 0.3336, 0.595], ["Si", 0.8363, 0.6685, 0.5944], ["Si", 0.8366, 0.167, 0.5948], ["C", 0.1694, 0.6674, 0.5814], ["C", 0.3358, 0.0009, 0.5821], ["C", 0.1698, 0.1671, 0.5815], ["C", 0.3353, 0.501, 0.5819], ["C", 0.502, 0.8338, 0.5815], ["C", 0.5026, 0.334, 0.5816], ["C", 0.6689, 0.6673, 0.5809], ["C", 0.8357, 0.0005, 0.5811], ["C", 0.6694, 0.1672, 0.5815], ["C", 0.8363, 0.5005, 0.5815], ["C", 0.0032, 0.834, 0.5811], ["C", 0.0027, 0.3333, 0.5813], ["Si", 0.1672, 0.6669, 0.5404], ["Si", 0.3336, 0.0002, 0.5407], ["Si", 0.1674, 0.1668, 0.5405], ["Si", 0.3335, 0.5003, 0.5406], ["Si", 0.5, 0.8332, 0.5405], ["Si", 0.5002, 0.3333, 0.5405], ["Si", 0.6668, 0.6667, 0.5402], ["Si", 0.8336, 0.0001, 0.5402], ["Si", 0.6669, 0.1666, 0.5404], ["Si", 0.8337, 0.5, 0.5403], ["Si", 0.0006, 0.8335, 0.5402], ["Si", 0.0005, 0.3333, 0.5403], ["C", 0.1667, 0.5, 0.5266], ["C", 0.3333, 0.8333, 0.5266], ["C", 0.1667, 1.0, 0.5266], ["C", 0.3333, 0.3333, 0.5266], ["C", 0.5, 0.6667, 0.5266], ["C", 0.5, 0.1667, 0.5266], ["C", 0.6667, 0.5, 0.5266], ["C", 0.8333, 0.8333, 0.5266], ["C", 0.6667, 1.0, 0.5266], ["C", 0.8333, 0.3333, 0.5266], ["C", 0.0, 0.6667, 0.5266], ["C", 0.0, 0.1667, 0.5266], ["Si", 0.1667, 0.5, 0.4855], ["Si", 0.3333, 0.8333, 0.4855], ["Si", 0.1667, 1.0, 0.4855], ["Si", 0.3333, 0.3333, 0.4855], ["Si", 0.5, 0.6667, 0.4855], ["Si", 0.5, 0.1667, 0.4855], ["Si", 0.6667, 0.5, 0.4855], ["Si", 0.8333, 0.8333, 0.4855], ["Si", 0.6667, 1.0, 0.4855], ["Si", 0.8333, 0.3333, 0.4855], ["Si", 0.0, 0.6667, 0.4855], ["Si", 0.0, 0.1667, 0.4855], ["C", 0.1667, 0.6667, 0.4718], ["C", 0.3333, 0.0, 0.4718], ["C", 0.1667, 0.1667, 0.4718], ["C", 0.3333, 0.5, 0.4718], ["C", 0.5, 0.8333, 0.4718], ["C", 0.5, 0.3333, 0.4718], ["C", 0.6667, 0.6667, 0.4718], ["C", 0.8333, 0.0, 0.4718], ["C", 0.6667, 0.1667, 0.4718], ["C", 0.8333, 0.5, 0.4718], ["C", 0.0, 0.8333, 0.4718], ["C", 0.0, 0.3333, 0.4718], ["Si", 0.1667, 0.6667, 0.4308], ["Si", 0.3333, 0.0, 0.4308], ["Si", 0.1667, 0.1667, 0.4308], ["Si", 0.3333, 0.5, 0.4308], ["Si", 0.5, 0.8333, 0.4308], ["Si", 0.5, 0.3333, 0.4308], ["Si", 0.6667, 0.6667, 0.4308], ["Si", 0.8333, 0.0, 0.4308], ["Si", 0.6667, 0.1667, 0.4308], ["Si", 0.8333, 0.5, 0.4308], ["Si", 0.0, 0.8333, 0.4308], ["Si", 0.0, 0.3333, 0.4308], ["C", 1.0, 0.5, 0.4173], ["C", 0.1667, 0.8333, 0.4173], ["C", 0.0, 0.0, 0.4173], ["C", 0.1667, 0.3333, 0.4173], ["C", 0.3333, 0.6667, 0.4173], ["C", 0.3333, 0.1667, 0.4173], ["C", 0.5, 0.5, 0.4173], ["C", 0.6667, 0.8333, 0.4173], ["C", 0.5, 1.0, 0.4173], ["C", 0.6667, 0.3333, 0.4173], ["C", 0.8333, 0.6667, 0.4173], ["C", 0.8333, 0.1667, 0.4173], ["Si", 1.0, 0.5, 0.3762], ["Si", 0.1667, 0.8333, 0.3762], ["Si", 0.0, 0.0, 0.3762], ["Si", 0.1667, 0.3333, 0.3762], ["Si", 0.3333, 0.6667, 0.3762], ["Si", 0.3333, 0.1667, 0.3762], ["Si", 0.5, 0.5, 0.3762], ["Si", 0.6667, 0.8333, 0.3762], ["Si", 0.5, 1.0, 0.3762], ["Si", 0.6667, 0.3333, 0.3762], ["Si", 0.8333, 0.6667, 0.3762], ["Si", 0.8333, 0.1667, 0.3762], ["C", 0.1667, 0.6667, 0.3625], ["C", 0.3333, 0.0, 0.3625], ["C", 0.1667, 0.1667, 0.3625], ["C", 0.3333, 0.5, 0.3625], ["C", 0.5, 0.8333, 0.3625], ["C", 0.5, 0.3333, 0.3625], ["C", 0.6667, 0.6667, 0.3625], ["C", 0.8333, 0.0, 0.3625], ["C", 0.6667, 0.1667, 0.3625], ["C", 0.8333, 0.5, 0.3625], ["C", 0.0, 0.8333, 0.3625], ["C", 0.0, 0.3333, 0.3625], ["H", 0.1667, 0.6667, 0.3393], ["H", 0.3333, 0.0, 0.3393], ["H", 0.1667, 0.1667, 0.3393], ["H", 0.3333, 0.5, 0.3393], ["H", 0.5, 0.8333, 0.3393], ["H", 0.5, 0.3333, 0.3393], ["H", 0.6667, 0.6667, 0.3393], ["H", 0.8333, 0.0, 0.3393], ["H", 0.6667, 0.1667, 0.3393], ["H", 0.8333, 0.5, 0.3393], ["H", 0.0, 0.8333, 0.3393], ["H", 0.0, 0.3333, 0.3393], ["Si", 0.9985, 0.5014, 0.0011], ["Si", 0.167, 0.8392, 0.0002], ["Si", 0.0018, 0.006, 0.9994], ["Si", 0.1677, 0.3411, 0.9988], ["Si", 0.3376, 0.6731, 0.9994], ["Si", 0.3331, 0.1701, 0.9992], ["Si", 0.5014, 0.5038, 0.9979], ["Si", 0.6681, 0.8379, 0.9994], ["Si", 0.5001, 0.0045, 0.0007], ["Si", 0.6669, 0.3392, 0.0002], ["Si", 0.8335, 0.6716, 0.0004], ["Si", 0.8324, 0.1705, 1.0], ["C", 0.1683, 0.671, 0.0131], ["C", 0.3334, 0.004, 0.0136], ["C", 0.1677, 0.1729, 0.0129], ["C", 0.336, 0.5051, 0.0126], ["C", 0.5019, 0.8381, 0.0134], ["C", 0.4993, 0.3374, 0.0129], ["C", 0.6654, 0.6694, 0.0129], ["C", 0.8343, 0.004, 0.0132], ["C", 0.667, 0.1712, 0.0138], ["C", 0.8333, 0.5042, 0.0141], ["C", 0.0008, 0.8385, 0.0136], ["C", 0.0, 0.3352, 0.0135], ["Si", 0.1672, 0.6676, 0.0544], ["Si", 0.3332, 0.0008, 0.0546], ["Si", 0.1669, 0.168, 0.0542], ["Si", 0.3341, 0.5008, 0.0541], ["Si", 0.5003, 0.8338, 0.0545], ["Si", 0.4996, 0.3342, 0.0542], ["Si", 0.6659, 0.6667, 0.0542], ["Si", 0.8336, 0.0006, 0.0544], ["Si", 0.6668, 0.1674, 0.0547], ["Si", 0.8332, 0.5006, 0.0548], ["Si", 0.0002, 0.8343, 0.0546], ["Si", 0.0002, 0.3332, 0.0546], ["C", 0.1667, 0.5, 0.0682], ["C", 0.3333, 0.8333, 0.0682], ["C", 0.1667, 1.0, 0.0682], ["C", 0.3333, 0.3333, 0.0682], ["C", 0.5, 0.6667, 0.0682], ["C", 0.5, 0.1667, 0.0682], ["C", 0.6667, 0.5, 0.0682], ["C", 0.8333, 0.8333, 0.0682], ["C", 0.6667, 1.0, 0.0682], ["C", 0.8333, 0.3333, 0.0682], ["C", 0.0, 0.6667, 0.0682], ["C", 0.0, 0.1667, 0.0682], ["Si", 0.1667, 0.5, 0.1093], ["Si", 0.3333, 0.8333, 0.1093], ["Si", 0.1667, 1.0, 0.1093], ["Si", 0.3333, 0.3333, 0.1093], ["Si", 0.5, 0.6667, 0.1093], ["Si", 0.5, 0.1667, 0.1093], ["Si", 0.6667, 0.5, 0.1093], ["Si", 0.8333, 0.8333, 0.1093], ["Si", 0.6667, 1.0, 0.1093], ["Si", 0.8333, 0.3333, 0.1093], ["Si", 0.0, 0.6667, 0.1093], ["Si", 0.0, 0.1667, 0.1093], ["C", 0.1667, 0.6667, 0.123], ["C", 0.3333, 0.0, 0.123], ["C", 0.1667, 0.1667, 0.123], ["C", 0.3333, 0.5, 0.123], ["C", 0.5, 0.8333, 0.123], ["C", 0.5, 0.3333, 0.123], ["C", 0.6667, 0.6667, 0.123], ["C", 0.8333, 0.0, 0.123], ["C", 0.6667, 0.1667, 0.123], ["C", 0.8333, 0.5, 0.123], ["C", 0.0, 0.8333, 0.123], ["C", 0.0, 0.3333, 0.123], ["Si", 0.1667, 0.6667, 0.1639], ["Si", 0.3333, 0.0, 0.1639], ["Si", 0.1667, 0.1667, 0.1639], ["Si", 0.3333, 0.5, 0.1639], ["Si", 0.5, 0.8333, 0.1639], ["Si", 0.5, 0.3333, 0.1639], ["Si", 0.6667, 0.6667, 0.1639], ["Si", 0.8333, 0.0, 0.1639], ["Si", 0.6667, 0.1667, 0.1639], ["Si", 0.8333, 0.5, 0.1639], ["Si", 0.0, 0.8333, 0.1639], ["Si", 0.0, 0.3333, 0.1639], ["C", 1.0, 0.5, 0.1775], ["C", 0.1667, 0.8333, 0.1775], ["C", 0.0, 0.0, 0.1775], ["C", 0.1667, 0.3333, 0.1775], ["C", 0.3333, 0.6667, 0.1775], ["C", 0.3333, 0.1667, 0.1775], ["C", 0.5, 0.5, 0.1775], ["C", 0.6667, 0.8333, 0.1775], ["C", 0.5, 1.0, 0.1775], ["C", 0.6667, 0.3333, 0.1775], ["C", 0.8333, 0.6667, 0.1775], ["C", 0.8333, 0.1667, 0.1775], ["Si", 1.0, 0.5, 0.2186], ["Si", 0.1667, 0.8333, 0.2186], ["Si", 0.0, 0.0, 0.2186], ["Si", 0.1667, 0.3333, 0.2186], ["Si", 0.3333, 0.6667, 0.2186], ["Si", 0.3333, 0.1667, 0.2186], ["Si", 0.5, 0.5, 0.2186], ["Si", 0.6667, 0.8333, 0.2186], ["Si", 0.5, 1.0, 0.2186], ["Si", 0.6667, 0.3333, 0.2186], ["Si", 0.8333, 0.6667, 0.2186], ["Si", 0.8333, 0.1667, 0.2186], ["C", 0.1667, 0.6667, 0.2323], ["C", 0.3333, 0.0, 0.2323], ["C", 0.1667, 0.1667, 0.2323], ["C", 0.3333, 0.5, 0.2323], ["C", 0.5, 0.8333, 0.2323], ["C", 0.5, 0.3333, 0.2323], ["C", 0.6667, 0.6667, 0.2323], ["C", 0.8333, 0.0, 0.2323], ["C", 0.6667, 0.1667, 0.2323], ["C", 0.8333, 0.5, 0.2323], ["C", 0.0, 0.8333, 0.2323], ["C", 0.0, 0.3333, 0.2323], ["H", 0.1667, 0.6667, 0.2555], ["H", 0.3333, 0.0, 0.2555], ["H", 0.1667, 0.1667, 0.2555], ["H", 0.3333, 0.5, 0.2555], ["H", 0.5, 0.8333, 0.2555], ["H", 0.5, 0.3333, 0.2555], ["H", 0.6667, 0.6667, 0.2555], ["H", 0.8333, 0.0, 0.2555], ["H", 0.6667, 0.1667, 0.2555], ["H", 0.8333, 0.5, 0.2555], ["H", 0.0, 0.8333, 0.2555], ["H", 0.0, 0.3333, 0.2555], ["O", 0.4119, 0.8742, 0.789], ["O", 0.1796, 0.9169, 0.8105], ["O", 0.5136, 0.3525, 0.6829], ["O", 0.3319, 0.4972, 0.6794], ["Sc", 0.6772, 0.5082, 0.6579], ["O", 0.7791, 0.0062, 0.9049], ["O", 0.1007, 0.6966, 0.8605], ["O", 0.5235, 0.8327, 0.6826], ["Sc", 0.6007, 0.0286, 0.7757], ["O", 0.5118, 0.0021, 0.6311], ["O", 0.1069, 0.3629, 0.8559], ["O", 0.5162, 0.6382, 0.7317], ["O", 0.6763, 0.8454, 0.964], ["Zn", 0.8449, 0.0138, 0.9442], ["Zn", 0.9897, 0.6545, 0.947], ["Zn", 0.1057, 0.7364, 0.716], ["Zn", 0.8382, 0.6697, 0.7561], ["Zn", 0.1757, 0.5058, 0.6582], ["Zn", 0.7352, 0.3886, 0.8869], ["Sc", 0.0568, 0.5044, 0.8396], ["Zn", 0.1983, 0.7907, 0.7801], ["O", 0.0208, 0.0674, 0.8561], ["Sc", 0.8469, 0.3445, 0.6596], ["Zn", 0.5081, 0.1783, 0.6602], ["Zn", 0.0331, 0.8048, 0.8382], ["O", 0.1609, 0.1452, 0.6821], ["O", 0.8551, 0.8436, 0.7367], ["O", 0.3046, 0.9951, 0.9066], ["Zn", 0.3724, 0.0329, 0.7196], ["O", 0.6757, 0.6728, 0.6809], ["Zn", 0.8656, 0.0063, 0.7607], ["Zn", 0.4981, 0.6587, 0.6568], ["O", 0.6548, 0.6993, 0.9049], ["Sc", 0.2117, 0.2868, 0.7657], ["O", 0.1837, 0.4487, 0.7477], ["Zn", 0.4144, 0.1846, 0.8883], ["O", 0.1659, 0.8477, 0.9641], ["O", 0.8201, 0.5376, 0.9136], ["O", 0.4994, 0.0099, 0.9648], ["Zn", 0.5477, 0.7595, 0.9316], ["O", 0.5026, 0.5011, 0.9613], ["O", 0.0029, 0.9986, 0.6301], ["Sc", 0.9397, 0.171, 0.8293], ["O", 0.8454, 0.5085, 0.6769], ["O", 0.4327, 0.9019, 0.8528], ["Sc", 0.1623, 0.0135, 0.9337], ["O", 0.9312, 0.3515, 0.8082], ["O", 0.6819, 0.1702, 0.6803], ["O", 0.6126, 0.1937, 0.8995], ["O", 0.0338, 0.6511, 0.7564], ["O", 0.8394, 0.9915, 0.6814], ["O", 0.175, 0.3608, 0.9631], ["O", 0.5362, 0.13, 0.7441], ["Zn", 0.2883, 0.8197, 0.8852], ["Zn", 0.4399, 0.2694, 0.8123], ["O", 0.8362, 0.6736, 0.9652], ["Zn", 0.7744, 0.5779, 0.827], ["O", 0.704, 0.4873, 0.7398], ["O", 0.182, 0.9302, 0.735], ["O", 0.3303, 0.1738, 0.8459], ["Sc", 0.0202, 0.462, 0.7697], ["Sc", 0.862, 0.8908, 0.8853], ["O", 0.1688, 0.8295, 0.6311], ["O", 0.0092, 0.4984, 0.6306], ["O", 0.3367, 0.6719, 0.6316], ["O", 0.3236, 0.1661, 0.9637], ["Sc", 0.6661, 0.8194, 0.713], ["Zn", 0.5696, 0.3166, 0.7563], ["O", 0.8082, 0.4492, 0.8483], ["Zn", 0.8485, 0.8295, 0.6575], ["Sc", 0.6156, 0.0115, 0.8813], ["O", 0.1806, 0.6684, 0.6861], ["Zn", 0.3337, 0.8508, 0.9412], ["O", 0.5615, 0.1774, 0.8047], ["Sc", 0.044, 0.9787, 0.7132], ["Sc", 0.0119, 0.1596, 0.6583], ["O", 0.3462, 0.6832, 0.9634], ["Zn", 0.579, 0.5119, 0.7134], ["Zn", 0.1666, 0.5254, 0.9442], ["O", 0.0508, 0.1441, 0.7401], ["Zn", 0.7347, 0.2664, 0.8269], ["Zn", 0.0205, 0.2933, 0.72], ["O", 0.8372, 0.6704, 0.6299], ["O", 0.8399, 0.1666, 0.6309], ["O", 0.7783, 0.998, 0.7989], ["O", 0.8441, 0.7596, 0.8512], ["O", 0.6718, 0.8358, 0.6303], ["O", 0.1078, 0.2019, 0.8011], ["O", 0.7811, 0.6829, 0.7954], ["Zn", 0.3447, 0.8284, 0.6631], ["O", 0.4678, 0.8544, 0.9098], ["O", 0.1866, 0.6143, 0.8072], ["Zn", 0.7145, 0.1742, 0.7209], ["O", 0.5095, 0.5039, 0.6305], ["Zn", 0.334, 0.3249, 0.6637], ["O", 0.6649, 0.3371, 0.9646], ["O", 0.3544, 0.0056, 0.6795], ["O", 0.8195, 0.1664, 0.9639], ["O", 0.0046, 0.0125, 0.9637], ["Zn", 0.1447, 0.071, 0.8223], ["Zn", 0.3262, 0.5673, 0.7172], ["O", 0.4389, 0.3911, 0.8829], ["O", 0.017, 0.8348, 0.6816], ["Zn", 0.7171, 0.8031, 0.8148], ["Zn", 0.3914, 0.735, 0.8222], ["O", 0.3406, 0.1718, 0.6318], ["O", 0.6744, 0.3359, 0.6309], ["O", 0.996, 0.4963, 0.9658], ["O", 0.2024, 0.2014, 0.9126], ["O", 0.9944, 0.8621, 0.9092], ["Zn", 0.5416, 0.5902, 0.8713], ["Sc", 0.6554, 0.1787, 0.9437], ["Zn", 0.3873, 0.9987, 0.8234], ["Zn", 0.1871, 0.9966, 0.6565], ["Zn", 0.0162, 0.6724, 0.6581], ["Zn", 0.9924, 0.6861, 0.8947], ["O", 0.8766, 0.3041, 0.745], ["O", 0.0069, 0.3254, 0.6802], ["Zn", 0.6855, 0.5832, 0.9354], ["Zn", 0.3264, 0.3341, 0.9434], ["Sc", 0.6677, 0.9942, 0.658], ["O", 0.6864, 0.9867, 0.7404], ["Sc", 0.2134, 0.2658, 0.8722], ["O", 0.1528, 0.6689, 0.9187], ["O", 0.1658, 0.3271, 0.631], ["O", 0.7593, 0.1321, 0.8507], ["O", 0.4032, 0.3086, 0.7751], ["O", 0.5383, 0.6949, 0.8372]]}, "structure_after_r2scan": {"lattice_angstrom": [[9.228, 5.328, 0.0], [-9.228, 5.328, 0.0], [0.0, 0.0, 46.076]], "sites_fractional": [["Si", 0.0031, 0.4979, 0.5946], ["Si", 0.1689, 0.8311, 0.595], ["Si", 0.0011, 0.9961, 0.5946], ["Si", 0.1677, 0.3294, 0.5954], ["Si", 0.3343, 0.6658, 0.5962], ["Si", 0.3356, 0.1658, 0.5961], ["Si", 0.5024, 0.4983, 0.5953], ["Si", 0.6677, 0.8307, 0.5947], ["Si", 0.5025, 0.9985, 0.5954], ["Si", 0.669, 0.3319, 0.5952], ["Si", 0.8336, 0.6651, 0.594], ["Si", 0.8354, 0.1643, 0.5948], ["C", 0.1686, 0.665, 0.5815], ["C", 0.3353, 0.9991, 0.5821], ["C", 0.1685, 0.1641, 0.5817], ["C", 0.3345, 0.4985, 0.5824], ["C", 0.5006, 0.8313, 0.5817], ["C", 0.5019, 0.3316, 0.5819], ["C", 0.6674, 0.6649, 0.581], ["C", 0.8348, 0.9981, 0.5813], ["C", 0.6689, 0.1658, 0.5816], ["C", 0.8354, 0.4984, 0.5815], ["C", 0.0017, 0.8308, 0.5812], ["C", 0.0017, 0.3311, 0.5815], ["Si", 0.1672, 0.6664, 0.5404], ["Si", 0.3336, 0.9999, 0.5406], ["Si", 0.1672, 0.1663, 0.5405], ["Si", 0.3335, 0.4998, 0.5408], ["Si", 0.4997, 0.8327, 0.5405], ["Si", 0.5001, 0.3328, 0.5406], ["Si", 0.6665, 0.6663, 0.5401], ["Si", 0.8335, 0.9997, 0.5402], ["Si", 0.667, 0.1665, 0.5404], ["Si", 0.8335, 0.4995, 0.5403], ["Si", 0.0003, 0.8329, 0.5402], ["Si", 0.0002, 0.3328, 0.5403], ["C", 0.1667, 0.5, 0.5266], ["C", 0.3333, 0.8333, 0.5266], ["C", 0.1667, 1.0, 0.5266], ["C", 0.3333, 0.3333, 0.5266], ["C", 0.5, 0.6667, 0.5266], ["C", 0.5, 0.1667, 0.5266], ["C", 0.6667, 0.5, 0.5266], ["C", 0.8333, 0.8333, 0.5266], ["C", 0.6667, 1.0, 0.5266], ["C", 0.8333, 0.3333, 0.5266], ["C", 0.0, 0.6667, 0.5266], ["C", 0.0, 0.1667, 0.5266], ["Si", 0.1667, 0.5, 0.4855], ["Si", 0.3333, 0.8333, 0.4855], ["Si", 0.1667, 1.0, 0.4855], ["Si", 0.3333, 0.3333, 0.4855], ["Si", 0.5, 0.6667, 0.4855], ["Si", 0.5, 0.1667, 0.4855], ["Si", 0.6667, 0.5, 0.4855], ["Si", 0.8333, 0.8333, 0.4855], ["Si", 0.6667, 1.0, 0.4855], ["Si", 0.8333, 0.3333, 0.4855], ["Si", 0.0, 0.6667, 0.4855], ["Si", 0.0, 0.1667, 0.4855], ["C", 0.1667, 0.6667, 0.4718], ["C", 0.3333, 0.0, 0.4718], ["C", 0.1667, 0.1667, 0.4718], ["C", 0.3333, 0.5, 0.4718], ["C", 0.5, 0.8333, 0.4718], ["C", 0.5, 0.3333, 0.4718], ["C", 0.6667, 0.6667, 0.4718], ["C", 0.8333, 0.0, 0.4718], ["C", 0.6667, 0.1667, 0.4718], ["C", 0.8333, 0.5, 0.4718], ["C", 0.0, 0.8333, 0.4718], ["C", 0.0, 0.3333, 0.4718], ["Si", 0.1667, 0.6667, 0.4308], ["Si", 0.3333, 0.0, 0.4308], ["Si", 0.1667, 0.1667, 0.4308], ["Si", 0.3333, 0.5, 0.4308], ["Si", 0.5, 0.8333, 0.4308], ["Si", 0.5, 0.3333, 0.4308], ["Si", 0.6667, 0.6667, 0.4308], ["Si", 0.8333, 0.0, 0.4308], ["Si", 0.6667, 0.1667, 0.4308], ["Si", 0.8333, 0.5, 0.4308], ["Si", 0.0, 0.8333, 0.4308], ["Si", 0.0, 0.3333, 0.4308], ["C", 1.0, 0.5, 0.4173], ["C", 0.1667, 0.8333, 0.4173], ["C", 0.0, 0.0, 0.4173], ["C", 0.1667, 0.3333, 0.4173], ["C", 0.3333, 0.6667, 0.4173], ["C", 0.3333, 0.1667, 0.4173], ["C", 0.5, 0.5, 0.4173], ["C", 0.6667, 0.8333, 0.4173], ["C", 0.5, 1.0, 0.4173], ["C", 0.6667, 0.3333, 0.4173], ["C", 0.8333, 0.6667, 0.4173], ["C", 0.8333, 0.1667, 0.4173], ["Si", 1.0, 0.5, 0.3762], ["Si", 0.1667, 0.8333, 0.3762], ["Si", 0.0, 0.0, 0.3762], ["Si", 0.1667, 0.3333, 0.3762], ["Si", 0.3333, 0.6667, 0.3762], ["Si", 0.3333, 0.1667, 0.3762], ["Si", 0.5, 0.5, 0.3762], ["Si", 0.6667, 0.8333, 0.3762], ["Si", 0.5, 1.0, 0.3762], ["Si", 0.6667, 0.3333, 0.3762], ["Si", 0.8333, 0.6667, 0.3762], ["Si", 0.8333, 0.1667, 0.3762], ["C", 0.1667, 0.6667, 0.3625], ["C", 0.3333, 0.0, 0.3625], ["C", 0.1667, 0.1667, 0.3625], ["C", 0.3333, 0.5, 0.3625], ["C", 0.5, 0.8333, 0.3625], ["C", 0.5, 0.3333, 0.3625], ["C", 0.6667, 0.6667, 0.3625], ["C", 0.8333, 0.0, 0.3625], ["C", 0.6667, 0.1667, 0.3625], ["C", 0.8333, 0.5, 0.3625], ["C", 0.0, 0.8333, 0.3625], ["C", 0.0, 0.3333, 0.3625], ["H", 0.1667, 0.6667, 0.3393], ["H", 0.3333, 0.0, 0.3393], ["H", 0.1667, 0.1667, 0.3393], ["H", 0.3333, 0.5, 0.3393], ["H", 0.5, 0.8333, 0.3393], ["H", 0.5, 0.3333, 0.3393], ["H", 0.6667, 0.6667, 0.3393], ["H", 0.8333, 0.0, 0.3393], ["H", 0.6667, 0.1667, 0.3393], ["H", 0.8333, 0.5, 0.3393], ["H", 0.0, 0.8333, 0.3393], ["H", 0.0, 0.3333, 0.3393], ["Si", 0.9959, 0.4997, 0.0008], ["Si", 0.1641, 0.8362, 0.9996], ["Si", 0.9989, 0.0039, 0.9991], ["Si", 0.1646, 0.3395, 0.9988], ["Si", 0.3345, 0.6709, 0.9995], ["Si", 0.3298, 0.1665, 0.9992], ["Si", 0.4983, 0.5009, 0.9985], ["Si", 0.665, 0.8348, 0.9997], ["Si", 0.4986, 0.0029, 0.0006], ["Si", 0.6647, 0.3376, 0.0001], ["Si", 0.8314, 0.6698, 0.0002], ["Si", 0.8312, 0.1686, 0.0], ["C", 0.1658, 0.6691, 0.0128], ["C", 0.3311, 0.0012, 0.0133], ["C", 0.1652, 0.171, 0.0126], ["C", 0.3332, 0.5033, 0.0127], ["C", 0.4994, 0.8361, 0.0134], ["C", 0.4965, 0.3343, 0.0129], ["C", 0.6635, 0.6672, 0.013], ["C", 0.8321, 0.0018, 0.0131], ["C", 0.6656, 0.1698, 0.0136], ["C", 0.8315, 0.5028, 0.0139], ["C", 0.9991, 0.837, 0.0132], ["C", 0.998, 0.3341, 0.0135], ["Si", 0.1667, 0.6673, 0.0543], ["Si", 0.3327, 0.0001, 0.0545], ["Si", 0.1663, 0.1677, 0.0541], ["Si", 0.3336, 0.5005, 0.0541], ["Si", 0.4998, 0.8335, 0.0545], ["Si", 0.4991, 0.3335, 0.0542], ["Si", 0.6657, 0.6662, 0.0543], ["Si", 0.8333, 0.0002, 0.0543], ["Si", 0.6665, 0.1672, 0.0546], ["Si", 0.8328, 0.5003, 0.0547], ["Si", 0.0, 0.8341, 0.0544], ["Si", 0.9997, 0.333, 0.0545], ["C", 0.1667, 0.5, 0.0682], ["C", 0.3333, 0.8333, 0.0682], ["C", 0.1667, 1.0, 0.0682], ["C", 0.3333, 0.3333, 0.0682], ["C", 0.5, 0.6667, 0.0682], ["C", 0.5, 0.1667, 0.0682], ["C", 0.6667, 0.5, 0.0682], ["C", 0.8333, 0.8333, 0.0682], ["C", 0.6667, 1.0, 0.0682], ["C", 0.8333, 0.3333, 0.0682], ["C", 0.0, 0.6667, 0.0682], ["C", 0.0, 0.1667, 0.0682], ["Si", 0.1667, 0.5, 0.1093], ["Si", 0.3333, 0.8333, 0.1093], ["Si", 0.1667, 1.0, 0.1093], ["Si", 0.3333, 0.3333, 0.1093], ["Si", 0.5, 0.6667, 0.1093], ["Si", 0.5, 0.1667, 0.1093], ["Si", 0.6667, 0.5, 0.1093], ["Si", 0.8333, 0.8333, 0.1093], ["Si", 0.6667, 1.0, 0.1093], ["Si", 0.8333, 0.3333, 0.1093], ["Si", 0.0, 0.6667, 0.1093], ["Si", 0.0, 0.1667, 0.1093], ["C", 0.1667, 0.6667, 0.123], ["C", 0.3333, 0.0, 0.123], ["C", 0.1667, 0.1667, 0.123], ["C", 0.3333, 0.5, 0.123], ["C", 0.5, 0.8333, 0.123], ["C", 0.5, 0.3333, 0.123], ["C", 0.6667, 0.6667, 0.123], ["C", 0.8333, 0.0, 0.123], ["C", 0.6667, 0.1667, 0.123], ["C", 0.8333, 0.5, 0.123], ["C", 0.0, 0.8333, 0.123], ["C", 0.0, 0.3333, 0.123], ["Si", 0.1667, 0.6667, 0.1639], ["Si", 0.3333, 0.0, 0.1639], ["Si", 0.1667, 0.1667, 0.1639], ["Si", 0.3333, 0.5, 0.1639], ["Si", 0.5, 0.8333, 0.1639], ["Si", 0.5, 0.3333, 0.1639], ["Si", 0.6667, 0.6667, 0.1639], ["Si", 0.8333, 0.0, 0.1639], ["Si", 0.6667, 0.1667, 0.1639], ["Si", 0.8333, 0.5, 0.1639], ["Si", 0.0, 0.8333, 0.1639], ["Si", 0.0, 0.3333, 0.1639], ["C", 1.0, 0.5, 0.1775], ["C", 0.1667, 0.8333, 0.1775], ["C", 0.0, 0.0, 0.1775], ["C", 0.1667, 0.3333, 0.1775], ["C", 0.3333, 0.6667, 0.1775], ["C", 0.3333, 0.1667, 0.1775], ["C", 0.5, 0.5, 0.1775], ["C", 0.6667, 0.8333, 0.1775], ["C", 0.5, 1.0, 0.1775], ["C", 0.6667, 0.3333, 0.1775], ["C", 0.8333, 0.6667, 0.1775], ["C", 0.8333, 0.1667, 0.1775], ["Si", 1.0, 0.5, 0.2186], ["Si", 0.1667, 0.8333, 0.2186], ["Si", 0.0, 0.0, 0.2186], ["Si", 0.1667, 0.3333, 0.2186], ["Si", 0.3333, 0.6667, 0.2186], ["Si", 0.3333, 0.1667, 0.2186], ["Si", 0.5, 0.5, 0.2186], ["Si", 0.6667, 0.8333, 0.2186], ["Si", 0.5, 1.0, 0.2186], ["Si", 0.6667, 0.3333, 0.2186], ["Si", 0.8333, 0.6667, 0.2186], ["Si", 0.8333, 0.1667, 0.2186], ["C", 0.1667, 0.6667, 0.2323], ["C", 0.3333, 0.0, 0.2323], ["C", 0.1667, 0.1667, 0.2323], ["C", 0.3333, 0.5, 0.2323], ["C", 0.5, 0.8333, 0.2323], ["C", 0.5, 0.3333, 0.2323], ["C", 0.6667, 0.6667, 0.2323], ["C", 0.8333, 0.0, 0.2323], ["C", 0.6667, 0.1667, 0.2323], ["C", 0.8333, 0.5, 0.2323], ["C", 0.0, 0.8333, 0.2323], ["C", 0.0, 0.3333, 0.2323], ["H", 0.1667, 0.6667, 0.2555], ["H", 0.3333, 0.0, 0.2555], ["H", 0.1667, 0.1667, 0.2555], ["H", 0.3333, 0.5, 0.2555], ["H", 0.5, 0.8333, 0.2555], ["H", 0.5, 0.3333, 0.2555], ["H", 0.6667, 0.6667, 0.2555], ["H", 0.8333, 0.0, 0.2555], ["H", 0.6667, 0.1667, 0.2555], ["H", 0.8333, 0.5, 0.2555], ["H", 0.0, 0.8333, 0.2555], ["H", 0.0, 0.3333, 0.2555], ["O", 0.3743, 0.8458, 0.785], ["O", 0.1648, 0.9146, 0.8061], ["O", 0.5097, 0.3398, 0.6838], ["O", 0.3295, 0.4807, 0.6795], ["Sc", 0.6691, 0.4973, 0.6595], ["O", 0.7664, 0.997, 0.9047], ["O", 0.0496, 0.6745, 0.8548], ["O", 0.5186, 0.8222, 0.6817], ["Sc", 0.5701, 0.9989, 0.7747], ["O", 0.5132, 0.0025, 0.6309], ["O", 0.0454, 0.3163, 0.8552], ["O", 0.4919, 0.6286, 0.7305], ["O", 0.668, 0.8383, 0.9641], ["Zn", 0.8323, 0.0038, 0.9445], ["Zn", 0.9708, 0.637, 0.9443], ["Zn", 0.014, 0.6406, 0.7078], ["Zn", 0.8219, 0.6517, 0.7576], ["Zn", 0.1747, 0.4919, 0.6577], ["Zn", 0.6898, 0.3793, 0.8881], ["Sc", 0.0065, 0.4674, 0.8394], ["Zn", 0.1852, 0.8266, 0.7673], ["O", 0.9569, 0.0199, 0.8538], ["Sc", 0.8445, 0.3352, 0.6594], ["Zn", 0.5025, 0.1616, 0.6583], ["Zn", 0.0015, 0.7506, 0.8225], ["O", 0.154, 0.1266, 0.682], ["O", 0.8389, 0.8246, 0.7375], ["O", 0.2918, 0.9878, 0.9057], ["Zn", 0.3605, 0.033, 0.7184], ["O", 0.6692, 0.6604, 0.682], ["Zn", 0.8484, 0.9891, 0.7607], ["Zn", 0.4906, 0.6461, 0.6568], ["O", 0.6173, 0.676, 0.907], ["Sc", 0.1809, 0.2594, 0.7655], ["O", 0.1646, 0.4296, 0.7487], ["Zn", 0.3781, 0.1797, 0.8879], ["O", 0.1614, 0.8421, 0.9631], ["O", 0.8091, 0.5388, 0.9126], ["O", 0.5, 0.0097, 0.9647], ["Zn", 0.5193, 0.7385, 0.9348], ["O", 0.495, 0.4964, 0.9619], ["O", 0.9992, 0.9895, 0.6303], ["Sc", 0.8876, 0.136, 0.8255], ["O", 0.8554, 0.5088, 0.6792], ["O", 0.3933, 0.8656, 0.8521], ["Sc", 0.1518, 0.0029, 0.9342], ["O", 0.8877, 0.3185, 0.806], ["O", 0.678, 0.1638, 0.6801], ["O", 0.615, 0.18, 0.9014], ["O", 0.0154, 0.6423, 0.7515], ["O", 0.834, 0.9791, 0.6812], ["O", 0.1693, 0.3583, 0.9628], ["O", 0.5217, 0.1187, 0.7447], ["Zn", 0.268, 0.7996, 0.8858], ["Zn", 0.3963, 0.2436, 0.8169], ["O", 0.8327, 0.6723, 0.9648], ["Zn", 0.7437, 0.5532, 0.8338], ["O", 0.6662, 0.4715, 0.7444], ["O", 0.1832, 0.9597, 0.7387], ["O", 0.2639, 0.1708, 0.8479], ["Sc", 0.0073, 0.4571, 0.7699], ["Sc", 0.8165, 0.8553, 0.8871], ["O", 0.1676, 0.8257, 0.6309], ["O", 0.0054, 0.4954, 0.6307], ["O", 0.332, 0.6654, 0.6323], ["O", 0.3163, 0.1578, 0.9635], ["Sc", 0.6521, 0.8055, 0.7134], ["Zn", 0.5366, 0.2933, 0.7608], ["O", 0.7843, 0.4162, 0.849], ["Zn", 0.8368, 0.8202, 0.6572], ["Sc", 0.5924, 0.9978, 0.8827], ["O", 0.1877, 0.6411, 0.6915], ["Zn", 0.3336, 0.8602, 0.9411], ["O", 0.514, 0.1508, 0.8061], ["Sc", 0.0296, 0.961, 0.7135], ["Sc", 0.008, 0.1489, 0.6583], ["O", 0.3395, 0.6801, 0.9632], ["Zn", 0.5507, 0.4948, 0.7149], ["Zn", 0.1606, 0.5253, 0.9437], ["O", 0.0232, 0.1267, 0.7375], ["Zn", 0.6913, 0.2396, 0.8269], ["Zn", 0.0059, 0.2864, 0.7201], ["O", 0.8302, 0.662, 0.63], ["O", 0.8376, 0.1617, 0.6311], ["O", 0.7363, 0.957, 0.797], ["O", 0.7493, 0.7134, 0.8536], ["O", 0.6694, 0.8298, 0.6304], ["O", 0.0509, 0.1536, 0.7976], ["O", 0.8232, 0.6797, 0.8005], ["Zn", 0.3326, 0.8072, 0.6668], ["O", 0.4502, 0.8391, 0.9104], ["O", 0.1405, 0.5724, 0.8069], ["Zn", 0.6994, 0.1676, 0.7214], ["O", 0.5117, 0.4993, 0.6309], ["Zn", 0.3289, 0.31, 0.664], ["O", 0.6625, 0.3372, 0.9646], ["O", 0.3488, 0.991, 0.6792], ["O", 0.8206, 0.1637, 0.964], ["O", 0.999, 0.0091, 0.9632], ["Zn", 0.0978, 0.0365, 0.8221], ["Zn", 0.3008, 0.5681, 0.7156], ["O", 0.5126, 0.3784, 0.8754], ["O", 0.0097, 0.8116, 0.6827], ["Zn", 0.68, 0.7767, 0.8181], ["Zn", 0.3427, 0.6905, 0.8192], ["O", 0.3389, 0.1667, 0.6321], ["O", 0.676, 0.3349, 0.6315], ["O", 0.9919, 0.4938, 0.9655], ["O", 0.2167, 0.208, 0.9108], ["O", 0.9805, 0.8612, 0.9075], ["Zn", 0.5368, 0.5742, 0.8692], ["Sc", 0.6594, 0.1801, 0.9439], ["Zn", 0.3552, 0.956, 0.821], ["Zn", 0.1827, 0.9858, 0.6567], ["Zn", 0.0001, 0.6673, 0.6511], ["Zn", 0.9734, 0.6844, 0.8911], ["O", 0.8645, 0.3099, 0.7423], ["O", 0.0022, 0.3158, 0.6797], ["Zn", 0.6746, 0.576, 0.9366], ["Zn", 0.3184, 0.3267, 0.9454], ["Sc", 0.6625, 0.9863, 0.6576], ["O", 0.6704, 0.9756, 0.7397], ["Sc", 0.1221, 0.2005, 0.8726], ["O", 0.1329, 0.6539, 0.915], ["O", 0.16, 0.3187, 0.6311], ["O", 0.7056, 0.0869, 0.8465], ["O", 0.3718, 0.2914, 0.7788], ["O", 0.4854, 0.6453, 0.8328]]}, "definitions": "The barrier for holes is the channel's valence edge less the insulator's, and that for electrons is the insulator's conduction edge less the channel's. By our own rule, the glass's valence edge passes over one filled level for every 20 anions, which in oxides usually puts it 0.2 to 0.7 eV under the highest, and with nitrogen can put it further. Its conduction edge passes over up to as many empty levels that are spread over fewer than ten atoms.", "run_times": ["r²SCAN and HSE06 on the channel's crystal (8 atoms): 8 s on 16 vCPUs (Intel Xeon).", "melt, quench and vibrations of the glass with PET-MAD, 6 runs (129 atoms): 2,349 to 2,525 s each on 4 vCPUs (AMD EPYC).", "r²SCAN relaxation of the glass in the DFT code, 6 runs (129 atoms): 140 to 908 s each on 16 vCPUs (AMD EPYC, Intel Xeon).", "levels of the glass in the DFT code, once with HSE06 and twice with dielectric-dependent PBE0, 6 runs (129 atoms): 448 to 1,075 s each on 16 vCPUs (AMD EPYC, Intel Xeon).", "melt and quench of the insulator on the channel with PET-MAD, 10 runs (296 atoms): 788 to 2,627 s each on 16 vCPUs (AMD EPYC, Intel Xeon).", "r²SCAN relaxation of the stack in the DFT code, 10 runs (392 atoms): 225 to 623 s each on 16 vCPUs (AMD EPYC, Intel Xeon)."]}